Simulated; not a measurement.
{"formula": "Ca3CeMn4O12", "space_group": "Pm", "property": "magnetic ground state among collinear orders", "method": {"name": "r²SCAN+U (U = 1 eV on Ce and 1.7 eV on Mn)", "program": "dft", "known_error": "On oxides and halides with a U in our tests, it told rightly whether a magnet has a net moment or is an antiferromagnet in 158 of 184, missed measured ordered moments by 0.3 μB on average, and gave an order to 10 of 11 that really have none."}, "notes": ["The moments are spins alone, and a site's is that within a sphere whose radius is about 0.4 of its atom's shortest bond.", "A label such as Mn1 counts that element's sites, in the structure's order.", "The polarisation is averaged over about 0.1 eV."], "caution": "Some of these results are doubtful; see the notes after them.", "values": {"magnetic_order": "ferromagnetic", "kind_of_order_is_decided_in_this_method": true, "net_moment_μB_per_formula_unit": 14.0, "magnetisation_T": 0.75, "site_moments_μB": {"Ce": 0.13, "Mn1": 3.05, "Mn2": 3.1, "O3": -0.03, "O4": -0.03, "O5": -0.03, "O7": -0.04, "O8": -0.03}, "spin_polarisation_at_fermi_level_percent": 100, "whole_band_gap_of_the_insulating_spin_eV": 2.26, "list_of_orders": [{"order": "parallel spins", "energy_meV_per_magnetic_atom": 0}, {"order": "spins opposed in none of the Mn1–Mn1 pairs at 3.71 Å, none of the Mn2–Mn2 pairs at 3.71 Å, none of the Mn1–Mn2 pairs at 3.76 Å, all of the Mn2–Mn2 pairs at 3.83 Å and none of the Mn1–Mn1 pairs at 5.32 Å", "energy_meV_per_magnetic_atom": 30}, {"order": "spins opposed in all of the Mn1–Mn1 pairs at 3.71 Å, all of the Mn2–Mn2 pairs at 3.71 Å, none of the Mn1–Mn2 pairs at 3.76 Å, none of the Mn2–Mn2 pairs at 3.83 Å and none of the Mn1–Mn1 pairs at 5.32 Å", "energy_meV_per_magnetic_atom": 34}, {"order": "spins opposed in all of the Mn1–Mn1 pairs at 3.71 Å, all of the Mn2–Mn2 pairs at 3.71 Å, all of the Mn1–Mn2 pairs at 3.76 Å, all of the Mn2–Mn2 pairs at 3.83 Å and none of the Mn1–Mn1 pairs at 5.32 Å", "energy_meV_per_magnetic_atom": 231}]}, "structure": {"cell": {"a": 5.322, "b": 7.538, "c": 5.428, "beta": 90.49}, "sites": [["Ca", "1a", 0, 0, 0], ["Ca", "1a", 0.4792, 0, 0.5022], ["Ca", "1b", 0.4994, 0.5, 0.5922], ["Ce", "1b", 0.9813, 0.5, 0.0963], ["Mn", "2c", 0.488, 0.2458, 0.0456], ["Mn", "2c", 0.9925, 0.2462, 0.5485], ["O", "1a", 0.5681, 0, 0.0709], ["O", "1a", 0.9095, 0, 0.567], ["O", "1b", 0.0679, 0.5, 0.5246], ["O", "1b", 0.4043, 0.5, 0.0285], ["O", "2c", 0.1948, 0.2172, 0.2498], ["O", "2c", 0.2848, 0.2106, 0.7542], ["O", "2c", 0.7068, 0.2992, 0.3295], ["O", "2c", 0.7855, 0.296, 0.8438]], "relaxed_in": "r²SCAN+U (U = 1 eV on Ce and 1.7 eV on Mn)", "starting_structure": "a guess, made by putting other elements into another crystal's structure, and relaxing or resizing it with learned potentials"}, "ground_state": {"method": "r²SCAN+U", "program": "dft", "energy_above_hull_meV_per_atom": 11}, "notes_on_the_results": {"notes": ["By their coarse meshes of k-points, the list's energies can be several meV off.", "The pairs that O bridges at over 140° are Mn–O–Mn at 3.71 to 3.83 Å (150 to 156°).", "This is the lowest state found from 32 collinear starts. The list's distances and energies, per Mn, are from rougher runs with fewer k-points, on the structure relaxed from parallel spins. With the two compared states relaxed and with the full k-points, the best other state of short period (spins opposed in all of the Mn1–Mn1 pairs at 3.71 Å, all of Mn2–Mn2 at 3.71 Å, none of Mn1–Mn2 at 3.76 Å, all of Mn2–Mn2 at 3.83 Å and none of Mn1–Mn1 at 5.32 Å) lies 27 meV per Mn higher. An order that turns over less often, as with two layers up and two down, or unevenly, as with one spin in four, lies closer to parallel spins, at +24 meV per Mn with the full k-points, but isn't counted as the best other state. The list leaves out further states, from +43 up.", "The best other state, which lay at +43 meV per Mn in the rougher runs, has relaxed into a structure that differs from the ground state's by a strain of up to 1.9%. A start with parallel spins that is relaxed from there reaches no clearly lower form.", "The electrons with a U may settle in several states, and this is the lowest that a search found in this cell.", "The ground state's Fermi level lies about 0.9 eV above a gap of about 0.6 eV, with 2 electrons between them for every 20 atoms. It is a half-metal, with its gap in the minority spin.", "The crystal comes out as a metal with its U, which suits insulators: a U favours moments, and an order of charges or orbitals that would open a gap can be missed."]}}